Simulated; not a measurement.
{"formula": "Ta6S", "space_group": "C2/c", "property": "surface energy and work function", "of": {"face": "(0 0 1)", "termination": "TaS, with Ta at 0.65 Å beneath it as cut"}, "method": {"name": "r²SCAN on a slab", "program": "dft", "known_error": "In our r²SCAN tests, work functions were 0.2 eV too low on average and up to 0.7 (37 faces of 16 crystals), and five elements' mean surface energies within 21% of measurement; compounds' are untested."}, "notes": ["The surface stress is rough: in our test on one face of a metal, it went from 0.8 to 1.9 N/m with the mesh and the thickness.", "The cut breaks 34.7 Ta–Ta (2.93 to 3.68 Å) and 21.4 Ta–S (2.45 to 3.24 Å) bonds per nm², for the two new faces together.", "The slab is bare and stoichiometric. A learned potential (PET-OMat) chose its cut and starting positions, from which r²SCAN relaxed it. A reconstruction may have been missed, and no other thickness was tried.", "The values leave out spin–orbit coupling."], "structure": {"cell": {"a": 14.2, "b": 5.275, "c": 14.835, "beta": 118.08}, "sites": [["Ta", "8f", 0.0363, 0.1476, 0.1742], ["Ta", "8f", 0.0631, 0.3369, 0.5943], ["Ta", "8f", 0.106, 0.319, 0.8174], ["Ta", "8f", 0.1609, 0.1595, 0.0459], ["Ta", "8f", 0.2111, 0.1478, 0.3969], ["Ta", "8f", 0.2477, 0.4076, 0.2518], ["S", "8f", 0.1089, 0.4138, 0.4565]], "relaxed_in": "r²SCAN", "starting_structure": "a measured one from the Crystallography Open Database", "slab": {"atoms": 28, "thickness_A": 13.1, "surface_cell": {"a": 5.28, "b": 7.57, "gamma": 69.6}}}, "values": {"surface_energy_J_per_m2": 1.92, "work_function_eV": 4.08, "tensile_surface_stress_averaged_over_directions_N_per_m": 3.0, "outer_atoms_move_out_from_slab_middle_A": {"Ta": -0.27, "S": 0.12}}, "ground_state": {"method": "r²SCAN", "program": "dft", "energy_above_hull_meV_per_atom": 0, "magnetic_order": "none"}, "run_times": {"this_property": ["The learned potential PET-OMat, first guess at the structure, which DFT may not use (28 atoms): 12 s on 4 vCPUs (AMD EPYC).", "The learned potential PET-OMat, screening and relaxations of candidate slabs, 3 runs (at most 112 atoms): from 2.1 min (1 face) to 5.7 min (13 faces) on 16 vCPUs (AMD EPYC), summing to 9.9 min.", "r²SCAN relaxation in a fixed cell, 3 runs (cell with vacuum): from 35 s (28 atoms, 35 k-points, 5 steps) to 1.7 min (56 atoms, 21 k-points, 6 steps) on 16 vCPUs (AMD EPYC), summing to 3.5 min.", "r²SCAN single point, 6 runs: from 53 s (28 atoms, 484 k-points) to 2.2 min (56 atoms, 55 k-points, cell with vacuum) on 16 vCPUs (AMD EPYC), summing to 9.2 min.", "Together these used 6.0 vCPU-hours.", "These runs were for 3 cuts of its faces together."]}}